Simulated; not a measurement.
{"formula": "Ba2MgB6O12", "space_group": "R-3", "property": "vacancy", "of": {"defect": "Mg vacancy", "charge": 0}, "method": {"name": "r²SCAN supercell, relaxed in a fixed cell", "program": "dft", "known_error": "In 25 pure metals the vacancy's energy was 0.3 eV from the measured one on average and up to 1.1 eV off, and five vacancies other than O's in compounds with a gap were 0.2 to 1.1 eV too low; no alloy or metallic compound was checked, and of magnetic compounds only two oxides, whose O vacancies were 0.3 and 0.9 eV too high."}, "notes": ["It is in a supercell of 126 atoms that repeats every 11.8 Å.", "In the compound the chemical potential of Mg is at most its element's, and wherever it is lower, the vacancy costs less by as much.", "Only the neutral defect was calculated, though in a crystal with a gap a charged one may cost less.", "The remaining notes are on the crystal's structure and ground state.", "The gap in r²SCAN is typically 20 to 30% too narrow, by our tests."], "caution": "Some of these results are doubtful; see the notes after them.", "values": {"formation_energy_with_its_atom_put_in_its_element_eV": 11.06, "element_as": "hcp Mg (space group P6_3/mmc)", "change_of_net_moment_muB": 0.0}, "structure": {"cell": {"a": 7.079, "c": 16.611}, "sites": [["Ba", "6c", 0, 0, 0.2114], ["Mg", "3a", 0, 0, 0], ["B", "18f", 0.0563, 0.2245, 0.5885], ["O", "18f", 0.005, 0.7674, 0.0794], ["O", "18f", 0.0534, 0.2153, 0.4113]], "relaxed_in": "r²SCAN", "starting_structure": "a measured one from the Crystallography Open Database"}, "ground_state": {"method": "r²SCAN", "program": "dft", "energy_above_hull_meV_per_atom": 0, "magnetic_order": "none"}, "notes_on_the_results": {"notes": ["With no atom moved, it would take 12.36 eV in a run without spin, and perhaps far less with spin.", "Relaxing moves the nearest atoms: 6 O by between 0.51 Å inwards and 0.50 Å outwards. That counts only the distance from the site, and the whole move is up to 1.94 Å. The distances that shorten by 0.4 Å or more, to under 3.6 Å, are 1 Ba–O from 4.33 to 2.87 Å, 1 O–O from 3.12 to 1.43 Å, 1 B–O from 3.96 to 2.42 Å, 1 B–O from 3.17 to 2.42 Å, 1 B–B from 3.78 to 3.04 Å, 1 O–O from 3.10 to 2.61 Å and 10 more, which may include new bonds. One further B atom moves by 0.7 Å.", "The crystal's gap in r²SCAN is 6.10 eV, and the vacancy leaves 2.0 empty states in it, about 4.8 eV above the valence band, and 2.0 empty states in it, about 5.6 eV above the valence band. Its filled levels lie up to about 0.1 eV above the valence band.", "One Ba lies 7.9 Å away, about as far as the supercell reaches, yet its bond to one O, which is 6.5 Å from the defect, goes from 2.88 to 3.04 Å. So the distortion may be that of the defect and its copies together, and a lone one's may differ. A learned potential (PET-OMat) gave DFT its first guess, and found no other low minimum by pushing the atoms around this vacancy. Two further starting structures for DFT had a new bond between two of the vacancy's anions. One of those gave the lowest form. Also relaxed: the same site from its first guess, 0.04 eV higher (its largest move is O's 0.38 Å)."]}, "run_times": {"this_property": ["The learned potential PET-OMat, relaxations of a supercell with a vacancy (125 atoms, 1 defect position): 2.1 min on 16 vCPUs (AMD EPYC).", "r²SCAN relaxation in a fixed cell, 8 runs (8 k-points): from 35 s (125 atoms, 5 steps) to 2.1 min (125 atoms, spin-polarised, 5 steps) on 16 vCPUs (AMD EPYC), summing to 10 min.", "r²SCAN single point, 18 runs (125 atoms): from 29 s (8 k-points) to 2.6 min (18 k-points, spin-polarised) on 16 vCPUs (AMD EPYC), summing to 25 min.", "r²SCAN single point, 2 runs (21 atoms): 13 s (48 k-points) and 18 s (108 k-points) on 4 vCPUs (AMD EPYC).", "Together these used 10 vCPU-hours.", "Its runs, timed or not, include those on the perfect crystal, but not any shared ones behind its element's energy."]}}